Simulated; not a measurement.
{"formula": "MnI2", "space_group": "P-3m1", "property": "electric field gradients and quadrupole couplings", "method": {"name": "r²SCAN+U+rVV10 (U = 1.7 eV on Mn)", "program": "dft", "known_error": "In our tests on 74 crystals, none a known magnet or with a U, 83 quadrupole couplings lay typically 10% from the measured ones, but small ones can be far off, and in four salts with nearly degenerate d orbitals Fe's Mössbauer splittings were mostly 1.6 to 3 times too large."}, "notes": ["The gradients are for atoms at rest. Vzz is the tensor's principal value of largest size. A coupling is the size of eQVzz/h, for the isotope's tabulated quadrupole moment Q (Stone, IAEA, INDC(NDS)-0833, 2021).", "Spin–orbit coupling is left out, which can move the gradients at and beside I. In our tests it moved some heavy elements' by next to nothing, and Bi's in Bi₂Se₃ by over half.", "The gradients are those of the magnetic state, whose order, uneven filling of the orbitals or slight distortion can give a site a gradient or an asymmetry that the structure's symmetry forbids. Where it makes a site's atoms differ, the largest is given. An NQR line leaves out the hyperfine field of that order, which would split it.", "The remaining notes are on the crystal's structure and ground state.", "In our tests on five chlorides and bromides, the gap in r²SCAN with a U was up to 1.5 eV too narrow.", "With spin–orbit coupling a gap in r²SCAN+U+rVV10 is usually too narrow, so it needn't be nearer the real one than the gap without.", "r²SCAN+U+rVV10 can choose the wrong magnetic order, or give one to a crystal that really has none."], "values": {"sites": {"Mn": {"Vzz_1e21_V_per_m2": -0.057, "asymmetry": 0.0, "isotope": "55Mn", "quadrupole_coupling_size_MHz": 0.458, "highest_NQR_line_MHz": 0.137}, "I": {"Vzz_1e21_V_per_m2": -4.23, "asymmetry": 0.0, "Vzz_axis": "along c", "isotope": "127I", "quadrupole_coupling_size_MHz": 70.3, "highest_NQR_line_MHz": 21.1}}}, "structure": {"cell": {"a": 4.144, "c": 6.843}, "sites": [["Mn", "1a", 0, 0, 0], ["I", "2d", "1/3", "2/3", 0.2438]], "relaxed_in": "r²SCAN+U+rVV10 (U = 1.7 eV on Mn)", "starting_structure": "a calculated one from the Materials Project"}, "ground_state": {"method": "r²SCAN+U+rVV10", "program": "dft", "energy_above_hull_meV_per_atom": 0, "magnetic_order": "antiferromagnetic"}, "notes_on_the_results": {"notes": ["By Löwdin's projections, I's p orbital along the axis of Vzz holds 1.86 electrons, and the two across it 1.83 each on average. These counts move charge from anions to cations, so they compare only between sites with like neighbours, and to about 0.03 electron. In our tests an imbalance of under 0.2 electron followed the gradient poorly."]}, "run_times": {"this_property": ["r²SCAN+U+rVV10 single point with electric field gradients (6 atoms, 225 k-points, spin-polarised): 34 s on 4 vCPUs (AMD EPYC).", "r²SCAN+U+rVV10 single point (6 atoms, 225 k-points, spin-polarised): 41 s on 4 vCPUs (AMD EPYC).", "Together these used 5.0 vCPU-minutes."]}}